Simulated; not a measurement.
{"material": "P6₃/mcm Ti₅Si₃(10-10) on Cmcm ZrSi(001)", "family": "joints between two conductors", "design": {"substrate": "ZrSi", "film": "Ti5Si3", "fit": 1}, "method": "One abrupt interface between two stoichiometric slabs in vacuum, at 0 K, with the film strained to the substrate. Indices are on the axes of each space group's standard setting. Each crystal was relaxed beforehand in r²SCAN+rVV10 in VASP. The learned potential PET-MAD ranked its faces and endings, and with D3 chose the arrangement, and but for magnetic metals and some other magnets set the film's thinning and inner displacements and each slab's far face, which DFT holds as they are. r²SCAN+rVV10 in our DFT code (PAW, 480 eV, dipole correction) relaxed up to 6 Å on each side of the interface, and the same atoms of each slab alone, for up to three pairs of endings. The values are those of the pair with the highest work of separation less the cost of its two cuts, which is the potential's less what the bare slabs gain in DFT.", "check_against_measurements": {"summary": "The works were compared with published values for 30 pairs. The 6 pairs of solid elements, whose values rest on estimated surface energies, were 0.27 J/m² off (root mean square), but the 24 of a metal on a carbide, nitride or boride, mostly measured as liquid drops and then raised by 28% (the median by which the solid metals' calculated surface energies exceed their liquids' measured surface tensions), were 1.3 J/m² too high on average, and their differences hardly beat predicting none (1.15 against 1.26 J/m²). The work functions of 41 faces, nearly all of elements, were 0.31 eV off, and 0.11 eV too low on average. Works between other compounds, and the distance, are unchecked. About a fifth of the library was added after this comparison: most of its magnets, ordered alloys and semimetals, every crystal of over 24 atoms, and those with Pr, Nd or a noble gas.", "properties": {"work of separation": {"bar": "missed, with an error in a change of 1.18 J/m², against a bar of 0.45 and 1.44 for predicting no change", "least_change_taken_as_resolved": "1.45 J/m²"}, "contact potential": {"bar": "missed, with an error in a change of 0.41 eV, against a bar of 0.30 and 0.82 for predicting no change", "least_change_taken_as_resolved": "0.45 eV"}}}, "warnings": ["Nothing tests how far the two crystals would react in time, or whether this interface could be grown. Other faces, endings or oxygen contents can give very different values."], "substrate": {"formula": "ZrSi", "space_group": "Cmcm", "lattice_lengths_A": [3.763, 9.933, 3.751], "face": "(001)", "cells_in_the_ending": 1, "outer_planes_before_relaxing": "ZrSi, ZrSi at 1.9 Å", "on_the_relaxed_bare_face": "each element's outermost atom lies at a depth of 0.0 Å for Si and 0.2 Å for Zr", "bare_work_function_eV": 3.59}, "film": {"formula": "Ti5Si3", "space_group": "P6_3/mcm", "lattice_lengths_A": [7.44, 7.44, 5.104], "face": "(10-10)", "cells_in_the_ending": 1, "outer_planes_before_relaxing": "Ti₂, Ti₂ at 0.5 Å, Si₂ at 0.9 Å, Si₂ at 2.3 Å", "on_the_relaxed_bare_face": "each element's outermost atom lies at a depth of 0.0 Å for Ti and 0.7 Å for Si", "note": "The lattice lengths are the unstrained crystal's, and the bare levels the strained film's.", "bare_work_function_eV": 3.78}, "fit": "2 cells of Ti₅Si₃(10-10) on 4 of ZrSi(001), with [1-210] along [100], in 74.8 Å² and 120 atoms; the film is strained by +1.1% and −2.7% in the plane and +0.1% along its normal", "values": {"work_of_separation_J_per_m2": 3.28, "shortest_distance_across_A": 2.44, "contact_potential_eV": 0.19}, "standard_errors": {}, "definitions": {"work_of_separation_J_per_m2": "The energy to part the interface into two relaxed slabs, with the film still strained.", "shortest_distance_across_A": "The shortest distance between an atom of the substrate and one of the film.", "contact_potential_eV": "The film's work function less the substrate's, on the bare faces that join."}, "search": ["the learned potential PET-MAD, with D3's dispersion, relaxed 30 placings of 3 pairs of endings, and has a work of separation of 3.54 J/m² for this one", "ZrSi ends, before relaxing and in one cell of its face, in ZrSi, ZrSi at 1.9 Å", "Ti₅Si₃ ends, before relaxing and in one cell of its face, in Ti₂, Ti₂ at 0.5 Å, Si₂ at 0.9 Å, Si₂ at 2.3 Å"], "other_endings": ["in the same DFT with Ti₅Si₃ ending in Si₂, Ti₂ at 0.4 Å, Ti₂ at 0.9 Å, Ti₂Si₂ at 2.5 Å, which ranks 0.49 J/m² behind: contact potential +1.05 eV and work of separation 2.71 J/m², with a bare work function of 4.64 eV for Ti₅Si₃ and Si–Si nearest across (its joined cell's furthest atom, of Ti, moved 0.38 Å)", "in the same DFT with Ti₅Si₃ ending in Ti₂Si₂, Ti₂ at 1.6 Å, Ti₂ at 2.1 Å, Si₂ at 2.5 Å, which ranks 0.63 J/m² behind: contact potential +0.34 eV and work of separation 2.65 J/m², with a bare work function of 3.93 eV for Ti₅Si₃ and Si–Si nearest across (its joined cell's furthest atom, of Ti, moved 0.48 Å)"], "bonding": "shortest distance across 2.44 Å (Ti–Si, the film's atom first); contacts within 1.17 times their covalent radii and 0.7 Å of both atoms' shortest: Ti–Si 14.7 per nm² at 2.44–3.04 Å, Ti–Zr 9.4 per nm² at 2.56–3.27 Å, Si–Si 1.3 per nm² at 2.57 Å, Si–Zr 2.7 per nm² at 2.80–2.97 Å", "structure": {"cell_A": [[-7.526, 0.0, 0.0], [0.0, -9.933, 0.0], [0.0, 0.0, 38.4]], "symbols": "Zr Si Zr Si Zr Si Zr Si Zr Si Zr Si Zr Si Zr Si Zr Si Zr Si Zr Si Zr Si Zr Si Zr Si Zr Si Zr Si Zr Si Zr Si Zr Si Zr Si Zr Si Zr Si Zr Si Zr Si Zr Si Zr Si Zr Si Zr Si Ti Ti Si Si Ti Ti Ti Ti Si Si Si Si Ti Ti Ti Ti Ti Ti Si Si Ti Ti Ti Ti Si Si Si Si Ti Ti Ti Ti Ti Ti Si Si Ti Ti Ti Ti Si Si Si Si Ti Ti Ti Ti Ti Ti Si Si Ti Ti Ti Ti Si Si Si Si Ti Ti Ti Ti", "substrate_atoms": 56, "positions_from_the_learned_potential_A": [[-3.76, -1.44, 7.17], [-3.77, -4.34, 6.98], [-1.88, -3.52, 8.89], [-1.88, -0.76, 8.93], [-3.76, -1.45, 10.79], [-3.76, -4.19, 10.79], [-1.88, -3.52, 12.65], [-1.88, -0.77, 12.65], [-3.73, -1.45, 14.51], [-3.78, -4.18, 14.53], [-1.93, -3.55, 16.5], [-1.85, -0.79, 16.39], [-3.66, -1.41, 18.31], [-4.07, -4.21, 18.36], [-1.88, -6.41, 7.17], [-1.88, -9.31, 6.98], [-0.0, -8.49, 8.89], [-0.0, -5.73, 8.93], [-1.88, -6.41, 10.79], [-1.88, -9.15, 10.79], [-0.0, -8.49, 12.65], [-0.0, -5.74, 12.65], [-1.91, -6.42, 14.5], [-1.86, -9.17, 14.52], [-7.46, -8.49, 16.33], [-0.11, -5.71, 16.4], [-2.12, -6.39, 18.19], [-1.51, -9.27, 18.34], [-0.0, -1.44, 7.17], [-0.0, -4.34, 6.98], [-5.64, -3.52, 8.89], [-5.64, -0.76, 8.93], [-7.53, -1.45, 10.79], [-0.0, -4.19, 10.79], [-5.64, -3.52, 12.65], [-5.64, -0.77, 12.65], [-7.5, -1.45, 14.52], [-0.05, -4.19, 14.53], [-5.73, -3.52, 16.4], [-5.53, -0.73, 16.37], [-7.33, -1.47, 18.06], [-0.08, -4.28, 18.69], [-5.65, -6.41, 7.17], [-5.65, -9.31, 6.98], [-3.76, -8.49, 8.89], [-3.76, -5.73, 8.93], [-5.64, -6.41, 10.79], [-5.65, -9.15, 10.79], [-3.76, -8.49, 12.65], [-3.76, -5.74, 12.65], [-5.67, -6.4, 14.51], [-5.6, -9.15, 14.51], [-3.68, -8.51, 16.42], [-3.84, -5.72, 16.36], [-5.77, -6.45, 18.09], [-5.5, -9.15, 18.41], [-3.68, -6.41, 31.3], [-7.4, -3.92, 31.3], [-6.34, -6.4, 31.42], [-4.74, -3.93, 31.42], [-0.82, -6.41, 29.83], [-2.72, -3.93, 29.83], [-5.54, -2.68, 29.26], [-5.54, -5.17, 29.26], [-0.31, -3.92, 28.86], [-3.25, -6.41, 28.86], [-7.03, -6.4, 27.5], [-4.05, -3.92, 27.5], [-1.78, -2.68, 27.1], [-1.78, -5.16, 27.1], [-6.47, -3.92, 26.57], [-4.61, -6.41, 26.57], [-7.42, -6.41, 25.0], [-3.64, -3.93, 24.95], [-2.59, -6.41, 24.98], [-0.95, -3.92, 24.98], [-4.54, -6.42, 23.34], [-6.38, -3.94, 23.49], [-1.78, -2.66, 22.84], [-1.74, -5.16, 22.85], [-4.02, -3.88, 22.38], [-6.95, -6.38, 22.55], [-3.14, -6.35, 20.97], [-0.18, -3.86, 21.24], [-5.55, -2.74, 20.37], [-5.47, -5.17, 20.63], [-2.47, -3.88, 20.18], [-0.61, -6.38, 20.34], [-3.68, -1.44, 31.3], [-7.4, -8.89, 31.3], [-6.34, -1.44, 31.42], [-4.74, -8.89, 31.42], [-0.82, -1.44, 29.83], [-2.72, -8.89, 29.83], [-5.54, -7.65, 29.26], [-5.54, -0.2, 29.26], [-0.31, -8.89, 28.86], [-3.25, -1.44, 28.86], [-7.03, -1.44, 27.5], [-4.05, -8.89, 27.5], [-1.78, -7.65, 27.1], [-1.78, -0.2, 27.1], [-6.47, -8.88, 26.57], [-4.61, -1.45, 26.57], [-7.43, -1.44, 24.98], [-3.65, -8.89, 24.99], [-2.59, -1.43, 24.98], [-0.97, -8.89, 24.98], [-4.63, -1.46, 23.43], [-6.48, -8.9, 23.42], [-1.78, -7.64, 22.84], [-1.78, -0.2, 22.83], [-4.1, -8.95, 22.5], [-7.0, -1.52, 22.48], [-3.35, -1.46, 21.09], [-0.33, -8.88, 21.06], [-5.54, -7.65, 20.78], [-5.64, -0.28, 20.7], [-2.98, -8.84, 20.21], [-0.97, -1.35, 20.34]], "relaxed_positions_A": [[-3.76, -1.44, 7.17], [-3.77, -4.34, 6.98], [-1.88, -3.52, 8.89], [-1.88, -0.76, 8.93], [-3.76, -1.45, 10.79], [-3.76, -4.19, 10.79], [-1.88, -3.52, 12.65], [-1.88, -0.77, 12.65], [-3.74, -1.44, 14.51], [-3.79, -4.17, 14.55], [-1.94, -3.55, 16.52], [-1.85, -0.77, 16.42], [-3.65, -1.4, 18.35], [-4.06, -4.2, 18.38], [-1.88, -6.41, 7.17], [-1.88, -9.31, 6.98], [-0.0, -8.49, 8.89], [-0.0, -5.73, 8.93], [-1.88, -6.41, 10.79], [-1.88, -9.15, 10.79], [0.0, -8.49, 12.65], [0.0, -5.74, 12.65], [-1.91, -6.4, 14.51], [-1.86, -9.16, 14.53], [-7.45, -8.49, 16.35], [-0.11, -5.71, 16.43], [-2.1, -6.38, 18.21], [-1.5, -9.25, 18.36], [-0.0, -1.44, 7.17], [-0.0, -4.34, 6.98], [-5.64, -3.52, 8.89], [-5.64, -0.76, 8.93], [-7.53, -1.45, 10.79], [-0.0, -4.19, 10.79], [-5.64, -3.52, 12.65], [-5.64, -0.77, 12.65], [-7.5, -1.43, 14.52], [-0.05, -4.19, 14.55], [-5.75, -3.51, 16.45], [-5.52, -0.73, 16.39], [-7.31, -1.47, 18.09], [-0.1, -4.27, 18.75], [-5.65, -6.41, 7.17], [-5.65, -9.31, 6.98], [-3.76, -8.49, 8.89], [-3.76, -5.73, 8.93], [-5.64, -6.41, 10.79], [-5.65, -9.15, 10.79], [-3.76, -8.49, 12.65], [-3.76, -5.74, 12.65], [-5.67, -6.38, 14.51], [-5.6, -9.14, 14.53], [-3.68, -8.51, 16.44], [-3.84, -5.73, 16.39], [-5.78, -6.44, 18.13], [-5.5, -9.16, 18.44], [-3.68, -6.43, 31.38], [-7.4, -3.95, 31.37], [-6.33, -6.43, 31.49], [-4.73, -3.95, 31.49], [-0.82, -6.43, 29.91], [-2.72, -3.95, 29.91], [-5.54, -2.71, 29.33], [-5.53, -5.19, 29.33], [-0.3, -3.95, 28.94], [-3.24, -6.44, 28.94], [-7.02, -6.43, 27.57], [-4.05, -3.95, 27.57], [-1.77, -2.71, 27.18], [-1.77, -5.19, 27.18], [-6.46, -3.94, 26.64], [-4.61, -6.44, 26.65], [-7.4, -6.43, 25.06], [-3.65, -3.96, 25.02], [-2.58, -6.44, 25.04], [-0.95, -3.94, 25.04], [-4.52, -6.45, 23.39], [-6.38, -3.97, 23.55], [-1.78, -2.7, 22.88], [-1.74, -5.2, 22.91], [-4.03, -3.91, 22.45], [-6.93, -6.4, 22.6], [-3.14, -6.36, 20.99], [-0.18, -3.91, 21.3], [-5.55, -2.77, 20.4], [-5.46, -5.17, 20.65], [-2.48, -3.9, 20.24], [-0.61, -6.39, 20.4], [-3.68, -1.47, 31.38], [-7.4, -8.91, 31.37], [-6.33, -1.46, 31.49], [-4.73, -8.92, 31.49], [-0.82, -1.47, 29.91], [-2.72, -8.92, 29.91], [-5.54, -7.67, 29.33], [-5.53, -0.23, 29.33], [-0.3, -8.92, 28.94], [-3.24, -1.47, 28.94], [-7.02, -1.46, 27.57], [-4.05, -8.92, 27.57], [-1.77, -7.67, 27.18], [-1.77, -0.22, 27.18], [-6.46, -8.91, 26.64], [-4.61, -1.47, 26.65], [-7.42, -1.46, 25.04], [-3.66, -8.91, 25.04], [-2.58, -1.46, 25.04], [-0.96, -8.92, 25.04], [-4.63, -1.49, 23.48], [-6.5, -8.93, 23.44], [-1.77, -7.68, 22.87], [-1.77, -0.22, 22.86], [-4.11, -9.01, 22.54], [-7.0, -1.56, 22.52], [-3.35, -1.48, 21.13], [-0.33, -8.91, 21.03], [-5.53, -7.67, 20.81], [-5.64, -0.33, 20.72], [-2.95, -8.85, 20.28], [-0.97, -1.41, 20.36]], "largest_force_eV_per_A": 0.023}, "run_times": ["structure search with the learned potential PET-MAD and D3 (120 atoms): 172 s on 16 vCPUs (Intel Xeon).", "r²SCAN+rVV10 relaxation of a slab in our DFT code, 7 runs (56 to 120 atoms): 35 to 223 s each on 16 vCPUs (AMD EPYC, Intel Xeon).", "r²SCAN+rVV10 single point of a slab in our DFT code, 7 runs (56 to 120 atoms): 42 to 226 s each on 16 vCPUs (AMD EPYC, Intel Xeon)."]}